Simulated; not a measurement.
{"formula": "Gd3ReO7", "space_group": "Cmcm", "property": "altermagnetism and spin splitting", "method": {"name": "r²SCAN", "program": "dft", "known_error": "Its classing of a given order agreed with a second analysis for all 137 antiferromagnets in our tests, and r²SCAN overstated the largest splitting by 40% in the one metal that we set against photoemission (Yang et al., arXiv:2405.12575)."}, "notes": ["These values belong to the calculated collinear order, which may well not be the real one, and another order would have others.", "The remaining notes are on the crystal's structure and ground state.", "The magnetic orders were compared without spin–orbit coupling, which is strong on Re, and can change which is lowest.", "r²SCAN can choose the wrong magnetic order, or give one to a crystal that really has none."], "caution": "The crystal's structure or ground state is in some doubt; see the notes after the results.", "structure": {"cell": {"a": 10.603, "b": 7.307, "c": 7.51}, "sites": [["Gd", "4a", 0, 0, 0], ["Gd", "8g", 0.2237, 0.2976, 0.25], ["Re", "4b", 0, 0.5, 0], ["O", "4c", 0, 0.4163, 0.25], ["O", "8g", 0.1318, 0.0223, 0.25], ["O", "16h", 0.1276, 0.3118, 0.5376]], "relaxed_in": "r²SCAN", "starting_structure": "a measured one from the Crystallography Open Database"}, "values": {"is_altermagnet": true, "largest_spin_moment_within_a_sphere_μB": 6.87, "wave_type": "d", "mean_splitting_in_the_top_1_eV_of_filled_states_eV": 0.01, "mean_splitting_in_the_bottom_1_eV_of_empty_states_eV": 0.003, "largest_splitting_in_those_filled_states_eV": 0.045, "is_clearly_below_other_sorts_of_order": false, "best_other_order_less_best_altermagnet_meV_per_magnetic_atom": 0.2}, "ground_state": {"method": "r²SCAN", "program": "dft", "energy_above_hull_meV_per_atom": 30, "magnetic_order": "antiferromagnetic", "kind_of_order_is_decided_in_this_method": false}, "notes_on_the_results": {"notes": ["In the calculated order, Re spins are opposed in all of the Re–Re pairs at 3.75 Å. In the calculated order, Gd spins are opposed in all of the Gd2–Gd2 pairs at 3.70 Å and in half of the Gd1–Gd2 pairs at 3.73 Å. An element's sites are numbered as they come in the structure. The real crystal's pattern can be another.", "It is an altermagnet, of d-wave type. No translation or inversion takes one spin's atoms to the other's, but a twofold rotation does. So the two spins' bands are split, with a sign that changes across two surfaces through Γ. Of the orders that were searched, the best that isn't an altermagnet lies within 1 meV per Gd or Re atom of it, which is too close to rank. An order that alternates from cell to cell is no altermagnet. For each of the 5 distinct ways to double the cell, the one that is most like this order was also run, with no atom moved from this order's own relaxed structure. The lowest of those, which alternates across the (100) planes, lies within 1 meV per Gd or Re atom of it, which is too close to rank. The energy that is given for the best other order counts the lowest of the doubled cells too.", "The splittings leave out spin–orbit coupling, and are between each band and the same band of the other spin at its k-point. A mean splitting is over a mesh of 251 k-points that is skewed to keep off the planes where symmetry allows no splitting. The largest splitting found in the top 1 eV of the filled states is 0.045 eV, between −0.20 and −0.16 eV from the valence top, at a point near k = (0, 0.5, 0.25). Bands are paired in order of energy, which understates a splitting where they cross. Here k is in the reciprocal axes of the conventional cell. Spin–orbit coupling can quench or turn the moments of Re, so the real order is unsure.", "The remaining notes are on the crystal's structure and ground state.", "The magnetic order is undecided, since the lowest states are too close to rank with confidence.", "The gap depends on the order: in r²SCAN and on the same k-points, another state, with a net moment of 7.0 μB per formula unit, has a gap that is 0.06 eV narrower.", "Without a U, the gap in r²SCAN of a compound with moments on an open d shell can be several times too narrow."]}, "run_times": {"this_property": ["r²SCAN single point with band energies (22 atoms, 300 k-points, bands at 125 k-points, spin-polarised): 2.1 min on 16 vCPUs (AMD EPYC).", "r²SCAN single point, 6 runs (spin-polarised): from 31 s (22 atoms, 64 k-points) to 53 s (44 atoms, 32 k-points) on 16 vCPUs (AMD EPYC), summing to 3.9 min.", "Together these used 97 vCPU-minutes."]}}